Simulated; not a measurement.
{"material": "amorphous As₂₁Sb₁₆Se₅₀Te₁₃", "family": "infrared chalcogenide glasses", "design": {"base": "Se", "second": "Te", "second_percent": 13, "third": "Sb", "third_percent": 16, "fourth": "As", "fourth_percent": 21}, "nominal_atomic_percent": {"As": 21.0, "Sb": 16.0, "Se": 50.0, "Te": 13.0}, "method": "A learned potential (a NEP) made 4 melts of about 100 atoms at 1400 K. The DFT code then cooled them on r²SCAN+rVV10's own forces, from 1200 to 300 K at 14 K/ps under 0.3 GPa, at Γ, with large-core PAW datasets, a cutoff of 300 eV, a smearing of 0.15 eV, steps of 10 fs and a loose convergence of the electrons. It then relaxed the atoms and the volume at 0 K, with its usual datasets. The load was chosen to bring six trial glasses near their measured densities when a learned potential cooled them. So fast a quench leaves more disorder than a real glass has, and the composition may really crystallise or unmix. The DFT code calculated the cells in r²SCAN+rVV10 at Γ, without spin. A cell counts as relaxed if no force is over 0.15 eV/Å. A learned potential proposes how the ions follow a strain or a field, and directions in which it slides are pinned. That can leave one cell's modulus a fifth too high. The moduli are Voigt's averages, an upper bound. Neighbours are counted within 0.4 Å of the sum of their covalent radii but not across four-membered rings, and their means are over the atoms. The mean bond length averages each kind of bond's median. The formation energy is from the elements' crystals, in the same build and at the same cutoff but on their own k-meshes, with no correction. The electrons' responses are plain r²SCAN's. ε∞ and the Born charges are by perturbation theory, on a shifted 2×2×2 mesh. The spectrum is the DFT code's, of independent electrons on a 2×2×2 mesh, with the empty bands raised by HSE06's shift. Tauc's line is fitted where α is 100,000 to 400,000 per cm. The index is at 1550 nm, from that spectrum alone. The index leaves out the defects' absorption, below the Tauc gap or under 0.25 eV in r²SCAN. From that cut up to the foot of the range of Tauc's fit, or to 0.2 eV above the cut if that is higher, ε₂ is capped by a curve of Tauc's form, (1 − cut/E)², which is scaled to meet the spectrum there, so that ε₂ falls to zero with no step. That shape is a choice. The index's standard error holds the cut and the cap still. A nearly gapless cell's index can be a fifth from the others'. In plain r²SCAN the mean gap of the cells is 1.12 eV at Γ, but 1.02 eV on the spectrum's mesh, so a gap at Γ can overstate a cell's band gap.", "check_against_measurements": "None of these values has been checked against measurements.", "density_g_per_cm3": {"mean": 4.778, "standard_error": 0.059, "cells": 4}, "youngs_modulus_gpa": null, "refractive_index": {"mean": 3.038, "standard_error": 0.061, "cells": 4}, "static_dielectric_constant": {"mean": 14.904, "standard_error": 1.409, "cells": 4}, "tauc_gap_ev": {"mean": 1.375, "standard_error": 0.06, "cells": 4}, "mean_coordination": {"mean": 2.405, "standard_error": 0.023, "cells": 4}, "mean_bond_length_angstrom": {"mean": 2.546, "standard_error": 0.005, "cells": 4}, "formation_energy_ev_per_atom": {"mean": -0.059, "standard_error": 0.005, "cells": 4}, "reuss_lower_bound_on_youngs_modulus_gpa": null, "neighbours": {"As": {"As": {"number": 0.286, "median_distance_angstrom": 2.489}, "Sb": {"number": 0.071, "median_distance_angstrom": 2.688}, "Se": {"number": 2.274, "median_distance_angstrom": 2.42}, "Te": {"number": 0.369, "median_distance_angstrom": 2.632}}, "Sb": {"As": {"number": 0.094, "median_distance_angstrom": 2.688}, "Se": {"number": 2.516, "median_distance_angstrom": 2.617}, "Te": {"number": 0.453, "median_distance_angstrom": 2.85}}, "Se": {"As": {"number": 0.955, "median_distance_angstrom": 2.42}, "Sb": {"number": 0.805, "median_distance_angstrom": 2.617}, "Se": {"number": 0.08, "median_distance_angstrom": 2.373}, "Te": {"number": 0.17, "median_distance_angstrom": 2.56}}, "Te": {"As": {"number": 0.596, "median_distance_angstrom": 2.632}, "Sb": {"number": 0.558, "median_distance_angstrom": 2.85}, "Se": {"number": 0.654, "median_distance_angstrom": 2.56}, "Te": {"number": 0.346, "median_distance_angstrom": 2.76}}}, "spectrum": {"note": "Near and below the gap it includes the defect states that so fast a quench leaves. There one cell's transition can dominate, and so coarse a mesh can exaggerate it.", "photon_energy_ev": [0.4, 0.9, 1.4, 1.9, 2.4, 2.9, 3.4, 3.9, 4.4], "epsilon_2": [0.0, 0.0, 0.197, 2.67, 6.761, 9.887, 11.043, 11.233, 10.576]}, "each_cells_hse06_gap_between_levels_at_gamma_ev": [1.67, 1.464, 1.437, 1.6], "hse06_shift_of_the_spectrum_ev": 0.432, "each_cells_refractive_index": [3.058, 3.123, 3.109, 2.853], "notes_on_the_results": {"why_null": "Values of youngs_modulus_gpa and reuss_lower_bound_on_youngs_modulus_gpa that aren't known to be sound are left out.", "remarks": ["HSE06's highest filled and lowest empty levels at Γ may be a defect's.", "HSE06's shift is how much further apart it puts the six levels on each side of the gap, on average, than r²SCAN does.", "Tauc's line is fitted to the cells' mean r²SCAN spectrum of independent electrons, raised by HSE06's shift, where α is 100,000 to 400,000 cm⁻¹.", "The cells that have a spectrum have a mean density of 4.778 g/cm³.", "The index depends on the place and the shape of its cut. With a linear ramp from 0.2 eV below the cut to 0.2 eV above it, in place of the cap, it would be 3.039."]}, "run_times": ["melt and quench on a learned NEP in LAMMPS, and an anneal on PET-MAD-S 1.6, of which only 4 hot melts are used here, 6 runs (98 to 102 atoms): 651 to 2,296 s each on 4 vCPUs (AMD EPYC, Intel Xeon).", "r²SCAN+rVV10 dynamics in the DFT code, for one of a quench's four stages, 16 runs (98 to 102 atoms): 183 to 282 s each on one H100.", "r²SCAN+rVV10 relaxation, 4 runs (98 to 102 atoms): 214 to 283 s each on 8 vCPUs (AMD EPYC, Intel Xeon).", "r²SCAN optical spectrum and HSE06 levels in the DFT code, 4 runs (98 to 102 atoms): 244 to 441 s each on 16 vCPUs (Intel Xeon).", "r²SCAN+rVV10 elastic constants in the DFT code, with the ions' moves proposed by the learned potential PET-MAD-S 1.6, 4 runs (98 to 102 atoms): 253 to 553 s each on 16 vCPUs (AMD EPYC, Intel Xeon).", "r²SCAN response to a field in the DFT code, 4 runs (98 to 102 atoms): 23 to 27 s each on one H100.", "r²SCAN+rVV10 force constants in the DFT code, along moves proposed by the learned potential PET-MAD-S 1.6, 4 runs (98 to 102 atoms): 126 to 389 s each on 16 vCPUs (AMD EPYC, Intel Xeon)."]}